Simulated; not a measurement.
{"formula": "Ag2NiScF7", "space_group": "Imm2", "property": "barrier to an ion's migration", "of": {"ion": "Ag", "charge": 1, "mechanism": "interstitial", "path": "the easiest"}, "method": {"name": "a search for hops in the learned potential PET-OMat, which gave no path to be calculated in r²SCAN+U (U = 2.4 eV on Ni)", "program": "UPET 0.3.1 and ASE 3.30", "known_error": "For insulators' own interstitials we have compared only four barriers with measurements, and plain r²SCAN was 0.2 to 0.4 eV too low for F in three fluorites, and 0.06 for Ag in AgBr; none of those tests was on a magnet."}, "notes": ["Within one search, any second potential only recalculates the energies, with no atom moved, and its figures aren't given here.", "The remaining notes are on the crystal's structure and ground state.", "In our tests on five chlorides and bromides, the gap in r²SCAN with a U was up to 1.5 eV too narrow. We have tested no fluoride, whose gap may be several eV too narrow.", "r²SCAN+U can choose the wrong magnetic order, or give one to a crystal that really has none."], "values": {"barrier_eV": null}, "structure": {"cell": {"a": 7.432, "b": 10.525, "c": 7.778}, "sites": [["Ag", "4c", 0.2421, 0, 0], ["Ag", "4d", 0, 0.2658, 0.2105], ["Ni", "4c", 0.2481, 0, 0.4618], ["Sc", "4d", 0, 0.2481, 0.7148], ["F", "2a", 0, 0, 0.371], ["F", "2b", 0, 0.5, 0.0482], ["F", "4d", 0, 0.1545, 0.944], ["F", "4d", 0, 0.3487, 0.4907], ["F", "8e", 0.1978, 0.1325, 0.6392], ["F", "8e", 0.1999, 0.3666, 0.7848]], "relaxed_in": "r²SCAN+U (U = 2.4 eV on Ni)", "starting_structure": "a calculated one from the Materials Cloud three-dimensional crystals database, as copied in the data set Massive Atomic Diversity"}, "ground_state": {"method": "r²SCAN+U", "program": "dft", "energy_above_hull_meV_per_atom": 13, "magnetic_order": "antiferromagnetic"}, "notes_on_the_results": {"notes": ["No barrier is given, since in the learned potential PET-OMat the atoms round the interstitial rearrange too far for it to be followed from site to site, which can be a sign that the crystal itself is unstable. That rests on structures that the potential relaxed and DFT didn't."]}, "run_times": {"this_property": ["The learned potential PET-OMat, relaxations and nudged elastic bands for an interstitial's hops, unfinished (89 atoms): 2.5 min on 16 vCPUs (AMD EPYC)."]}}